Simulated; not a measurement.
{"formula": "HfGeO4", "space_group": "I4_1/amd", "property": "spin–orbit splittings at the band edges", "method": {"name": "r²SCAN with spin–orbit coupling", "program": "dft", "known_error": "In our tests on 11 semiconductors with no atom heavier than tellurium, r²SCAN's split-off energies were typically 5% under the measured ones (in Carrier and Wei, arXiv:cond-mat/0403409), while its gaps are usually too narrow, and its spin splittings have had only one test against measurement (Sakano et al., arXiv:1205.3005)."}, "notes": ["The bands, and so the gap, were made self-consistent with spin–orbit coupling, with no atom moved.", "The crystal has an inversion, which with time reversal keeps every level twofold, so no band's spins are split.", "The remaining notes are on the crystal's structure and ground state.", "The gap in r²SCAN is typically 20 to 30% too narrow, by our tests."], "caution": "The crystal's structure or ground state is in some doubt; see the notes after the results.", "structure": {"origin_choice": 2, "cell": {"a": 6.671, "c": 6.258}, "sites": [["Hf", "4a", 0, 0.75, 0.125], ["Ge", "4b", 0, 0.25, 0.375], ["O", "16h", 0, 0.0624, 0.1814]], "relaxed_in": "r²SCAN", "starting_structure": "a calculated one from the Open Quantum Materials Database"}, "values": {"r²SCAN_gap_without_the_coupling_eV": 5.06, "r²SCAN_gap_with_the_coupling_eV": 5.06, "valence_top_at": "Γ", "conduction_bottom_at": "Γ", "valence_spin_splitting_meV": 0, "valence_spin_splitting_coefficient_α_eV_Å": 0, "conduction_spin_splitting_meV": 0, "conduction_spin_splitting_coefficient_α_eV_Å": 0}, "ground_state": {"method": "r²SCAN", "program": "dft", "energy_above_hull_meV_per_atom": 20, "magnetic_order": "none"}, "notes_on_the_results": {"notes": ["Without the coupling, neither edge is a threefold level that lies clear of the other bands, so no split-off energy is given.", "The remaining notes are on the crystal's structure and ground state.", "The crystal lies 20 meV per atom above another structure of this formula, a measured one (COD 1001684) in space group I4_1/a."]}, "run_times": {"this_property": ["r²SCAN+SOC single point with band energies (12 atoms, 4×4×4 k-mesh, with a search for the band edges over many further k-points): 7 s on 16 vCPUs (AMD EPYC)."]}}